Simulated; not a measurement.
{"formula": "WS2", "space_group": "P6_3/mmc", "property": "a dopant's or impurity's charge states, levels and formation energy", "of": {"defect": "interstitial Pd"}, "series": ["Guests between the atoms in WS2 (P6_3/mmc)", "Pd between the atoms in different crystals"], "results": {"r²SCAN+rVV10": {"method": {"name": "r²SCAN+rVV10 supercell at one k-point, searched from several starting structures in PBEsol, corrected for its size, and set against HSE06's band edges, with the energies of the states that are stable or nearly so from a larger supercell of 114 atoms at four k-points", "program": "VASP 6.6.1 for the supercells and the alignment of the band edges, and our DFT code for the host's permittivities, gap in HSE06 and competing phases, with our own scripts for the search, the relaxations and the size correction", "known_error": "As it's run here, against 10 measured levels of interstitials (all in Si or Ge), this method was 0.08 eV off on average, or 7% of the gap (18% at worst), where guessing mid-gap is 27% off. Any that it didn't find in the gap (2) count as at its edge. That passed our mark. As it's run here, against 33 measured levels of 4d and 5d metals on a site (21 in Si or Ge), this method was 0.18 eV off on average, or 14% of the gap (35% at worst), and mostly too high, where guessing mid-gap is 26% off. Any that it didn't find in the gap (5) count as at its edge. That passed our mark. The tests of the method as it's run here weren't blind: the calculation, and our rules for which values count, were refined after results on those cases had been seen, though nothing was fitted to them. Formation energies were checked only for 8 interstitial 3d metals in Si, and were 0.43 eV (16%) from measured ones on average, and mostly too low.", "formation_energies": "They are VASP's, all lowered by 0.02 eV, which is our DFT code's difference from it on single points at a charge of 0, each with its own elements. That is because VASP's PAW files here are lighter."}, "values": {"host_band_gap_in_HSE06_eV": 1.58, "stable_charges": [0], "further_charges_may_be_stable": true, "transition_levels": [], "formation_energy_with_fermi_level_at_valence_band_top_eV": {"+2": 2.21, "+1": 1.68, "0": 1.47, "-1": 3.71}, "formation_energy_with_fermi_level_in_mid_gap_eV": 1.47, "growth_for_these_energies": {"favours_the_defect": "most", "chemical_potentials_from_elements_at_0_K_eV": {"Pd": -0.04}, "in_equilibrium_with": ["solid WPd₈ from Alexandria", "solid Pd₄S from the Materials Project"]}}, "bader_charges": {"method": "Bader's partition of r²SCAN+rVV10's density in our DFT code, on VASP's structures and spins, in units of e. They are usually much smaller than formal charges.", "by_the_cell's_charge": {"0": {"guest": 0.17, "nearest_neighbours": [{"element": "S", "count": 4, "mean_charge": -0.74, "in_the_perfect_crystal": -0.73}]}}}, "second_code": {"method": "Our DFT code repeated the stable states in r²SCAN+rVV10 as single points on VASP's structures and spins, with its own PAW files and its own energies of the elements. It then searched each for a lower electronic state, with the spin free and the atoms held. The structures, the band edges, any change in a larger supercell and any hydrogen-like estimate are taken from the first calculation, so those aren't checked.", "formation_energy_from_the_elements_in_mid_gap": {"VASP_eV": 1.45, "dft_eV": 1.43, "difference_as_percent": -1.2}, "search_by_charge": {"0": "It found no state more than 0.05 eV lower."}}}, "HSE06": {"method": {"name": "HSE06 supercell at one k-point, with the atoms relaxed from where r²SCAN+rVV10 left them after a search in PBEsol, and corrected for its size, with r²SCAN+rVV10's changes of energy in a larger supercell of 114 atoms at four k-points", "program": "Our DFT code, after the semilocal runs in VASP 6.6.1, with our own scripts for the search, the relaxations and the size correction", "known_error": "As it's run here, against 9 measured levels of interstitials (all in Si or Ge), this method was 0.13 eV off on average, or 12% of the gap (28% at worst), where guessing mid-gap is 26% off. Any that it didn't find in the gap (2) count as at its edge. That missed our pass mark, since it lacked over a fifth of the levels. It gave no value for 1 more. As it's run here, against 33 measured levels of 4d and 5d metals on a site (21 in Si or Ge), this method was 0.12 eV off on average, or 10% of the gap (32% at worst), and mostly too high, where guessing mid-gap is 26% off. Any that it didn't find in the gap (6) count as at its edge. That passed our mark. The tests of the method as it's run here weren't blind: the calculation, and our rules for which values count, were refined after results on those cases had been seen, though nothing was fitted to them."}, "values": {"host_band_gap_eV": 1.59, "stable_charges": [0], "transition_levels": []}}, "DD-RSH-CAM": {"method": {"name": "DD-RSH-CAM supercell at one k-point, with the atoms relaxed from where r²SCAN+rVV10 left them after a search in PBEsol, and corrected for its size, with r²SCAN+rVV10's changes of energy in a larger supercell of 114 atoms at four k-points", "program": "Our DFT code, after the semilocal runs in VASP 6.6.1, with our own scripts for the search, the relaxations and the size correction", "known_error": "As it's run here, against 9 measured levels of interstitials (all in Si or Ge), this method was 0.23 eV off on average, or 20% of the gap (54% at worst), and mostly too high, where guessing mid-gap is 26% off. Any that it didn't find in the gap (2) count as at its edge. That missed our pass mark, since it lacked over a fifth of the levels. It gave no value for 1 more. As it's run here, against 31 measured levels of 4d and 5d metals on a site (21 in Si or Ge), this method was 0.17 eV off on average, or 13% of the gap (32% at worst), and mostly too high, where guessing mid-gap is 25% off. Any that it didn't find in the gap (6) count as at its edge. That passed our mark. It gave no value for 2 more. The tests of the method as it's run here weren't blind: the calculation, and our rules for which values count, were refined after results on those cases had been seen, though nothing was fitted to them."}, "values": {"host_band_gap_eV": 1.62, "stable_charges": [0], "transition_levels": []}}}, "agreement": "The functionals r²SCAN+rVV10, HSE06 and DD-RSH-CAM agree that this defect stays neutral, with no donor or acceptor level. Further charges may be stable in r²SCAN+rVV10. These results aren't independent: the hybrids start from r²SCAN+rVV10's structures and spins, or from each other's, and try no other charge, and r²SCAN+rVV10 takes HSE06's band edges.", "formation_energy_from_the_elements_in_mid_gap": {"about": "The guest comes from its element at 0 K, and any atom that it replaces returns to its own, so no compound limits their chemical potentials. The Fermi level is in the middle of HSE06's gap, and each method has its own lowest charge there. The elements have r²SCAN's structures and magnetic orders in each method, but for weak moments and moves worth under 0.05 eV, and any change that r²SCAN found in a larger supercell is added in each. Unless it's noted otherwise, the r²SCAN and rev-vdW-DF2 values are VASP's, shifted by our DFT code's difference from it on single points in r²SCAN. The HSE06 value comes from the same code and supercells as its levels, with no dispersion forces. The rev-vdW-DF2 value comes from single points in VASP on r²SCAN's structures and spins, at each charge within 0.5 eV of the lowest in r²SCAN. HSE06's and rev-vdW-DF2's formation energies haven't been checked against measurements. HSE06's value rests on elemental Pd, and a hybrid is poorly suited to a metal with partly filled d bands.", "r²SCAN+rVV10": {"program": "VASP, shifted towards our DFT code", "charge": 0, "energy_eV": 1.43}, "HSE06": {"program": "our DFT code", "charge": 0, "energy_eV": 1.26, "by_charge_with_fermi_level_at_valence_band_top_eV": {"0": 1.26}}, "rev-vdW-DF2": {"program": "VASP, shifted towards our DFT code", "charge": 0, "energy_eV": 1.46}, "agreement": {"on_the_sign": "they agree", "spread_eV": 0.2, "spread_as_percent_of_the_mean_size": 14}}, "explaining_quantities": {"about": "These are for the first supercell, and the charges that came out stable, except those whose energy is only an estimate. Each functional relaxes from the last one's structure, and stops once it's predicted to gain under 8 meV more (16 in r²SCAN, after its first step), so distances may be a few hundredths of an Å off its own minimum, or still the last one's. One k-point can split bonds that should be equal, by as much as 6% for a soft centre in a narrow gap, and so a splitting of that size doesn't show a real distortion. A guest's move off its site may be false too. Orbitals are Kohn–Sham ones at the supercell's one k-point, which misses the band edges, and count from that functional's own valence-band top with no correction for the cell's charge, so they aren't transition levels. The nearest atoms needn't all be bonded.", "host_band_edges_on_r²SCAN+rVV10's_structure_with_the_mean_potentials_aligned": {"r²SCAN+rVV10": {"valence_band_top_eV": 0.0, "conduction_band_bottom_eV": 1.15}, "HSE06": {"valence_band_top_eV": -0.25, "conduction_band_bottom_eV": 1.33}}, "host_static_permittivity_in_r²SCAN_principal_values": [5.4, 13.3, 13.3], "r²SCAN+rVV10": {"moments_and_shares": "within VASP's atomic spheres", "by_charge": {"0": {"nearest_atoms_Å": {"S": [2.2, 2.3, 2.32, 2.32]}, "largest_move_of_a_host_atom_Å": 0.2, "the_cell's_moment_μB": 0, "highest_filled_orbital": {"eV": -0.09, "percent_on_the_guest": 17}, "lowest_empty_orbital": {"eV": 1.52, "percent_on_the_guest": 1}}}}, "HSE06": {"moments_and_shares": "Hirshfeld's and Voronoi's, in our DFT code", "by_charge": {"0": {"nearest_atoms_Å": {"S": [2.2, 2.31, 2.33, 2.33], "W": [2.74]}, "largest_move_of_a_host_atom_Å": 0.19, "the_cell's_moment_μB": 0, "highest_filled_orbital": {"eV": -0.12, "percent_on_the_guest": 13}, "lowest_empty_orbital": {"eV": 1.98, "percent_on_the_guest": 1}}}}, "DD-RSH-CAM": {"moments_and_shares": "Hirshfeld's and Voronoi's, in our DFT code", "by_charge": {"0": {"nearest_atoms_Å": {"S": [2.2, 2.31, 2.33, 2.33], "W": [2.75]}, "largest_move_of_a_host_atom_Å": 0.19, "the_cell's_moment_μB": 0, "highest_filled_orbital": {"eV": -0.12, "percent_on_the_guest": 12}, "lowest_empty_orbital": {"eV": 2.02, "percent_on_the_guest": 1}}}}}, "structure": {"host": {"relaxed_in": "r²SCAN+rVV10", "relaxed_by": "our DFT code", "cell": {"a": 3.17, "c": 12.494}, "sites": [["W", "2c", "1/3", "2/3", 0.25], ["S", "4f", "1/3", "2/3", 0.6249]], "starting_structure": "a measured one from the Crystallography Open Database"}, "defect_in_r²SCAN+rVV10": {"supercell_vectors_Å": [[9.511, 0.0, 0.0], [4.756, 8.237, 0.0], [0.0, 0.0, 12.494]], "the_16_nearest_atoms_from_the_guest_by_charge_Å": {"0": [["S", 0.02, 0.01, -2.2], ["S", -1.69, -0.97, 1.23], ["S", 1.72, -0.96, 1.23], ["S", 0.03, 1.97, 1.22], ["W", 0.01, 0.01, 2.75], ["S", -3.14, 0.0, -2.07], ["S", -1.57, -2.72, -2.07], ["S", -1.55, 2.75, -2.07], ["S", 1.61, -2.72, -2.07], ["S", 3.18, 0.0, -2.07], ["S", 1.59, 2.75, -2.07], ["S", 0.02, -3.65, 1.23], ["S", -3.15, 1.85, 1.24], ["S", 3.2, 1.85, 1.24], ["W", -1.58, -0.91, -3.67], ["W", 1.63, -0.91, -3.67]]}}}, "notes": {"on all the methods": ["Charges from +4 to −2 were calculated, in a supercell of 54 atoms whose images lie 9.5 Å apart. There, at one mean-value k-point, away from Γ, VASP relaxed 60 defect structures with PBEsol, and then, with r²SCAN+rVV10, the best at each charge that the defect held. A relaxation stops, often at its first step in the second functional, once it is predicted to gain under 4 meV more in the first or 8 meV in the second (16 after its first step), and that gain is counted. One that runs out of steps may have up to 50 meV left. The size correction (after Kumagai and Oba) uses a static permittivity of 5.4 to 13.3 by axis. That correction takes the crystal as uniform, and served for the search's comparisons of sites, structures and spins in PBEsol and r²SCAN+rVV10, and for relaxation energies. For the formation energies and levels it was then replaced, in each functional and supercell, by a like correction for a Gaussian charge in a stack of dielectric slabs, one for each layer, with 0.8 Å of vacuum between them and the same overall permittivities. That includes a dipole across the nearest gap between layers, whose size was matched to the far atoms' potentials. None of the tests against measurements used the slabs. Of the structures in PBEsol, 36 began from random places, at charges of +2, +1 and 0, and one of these came to no usable end. Where PBEsol left other forms near the best there, the lowest few were relaxed in r²SCAN+rVV10 too. Last, four in PBEsol began from the best structure of a nearby charge. That stage found no clearly lower state that is counted.", "Only its likeliest places and some random ones were calculated, so a lower one may have been missed.", "A guest that takes a host atom's site, and leaves that atom between the others, can count as this defect too, but the search often misses such forms. The values aren't compared with those of the two as separate defects, which may cost less.", "Only the nearest neighbours are listed, so longer bonds may be left out.", "Every value leaves out spin–orbit coupling, which in r²SCAN+rVV10 narrows the host's gap by 0.05 eV (4%).", "The host was relaxed with its symmetry kept. On a coarser k-mesh that both codes took, VASP's gap with the supercell's PAW files differs from our DFT code's in HSE06 by +0.033 eV (+2.1%), and in DD-RSH-CAM by +0.042 eV (+2.6%). The conduction-band bottom is set by our DFT code's gap, so depths below it from VASP's cells would change by as much against VASP's own.", "DD-RSH-CAM's share of exact exchange comes from the electronic permittivity in r²SCAN, and wasn't made self-consistent. Fitted to the screening in the random-phase approximation on r²SCAN's bands, its inverse range is 1.40 Å⁻¹.", "The search can still miss a lower structure. In 91 settled defects of a random sample, twelve further random starting structures at each charge that they held lowered the least energy at some Fermi level by over 0.1 eV in 11, in r²SCAN's first supercell. The median of those falls was 0.4 eV (17% of the gap), and the largest 1.9 eV. Counting unstable charges too, 27 of 424 states fell by over 0.1 eV. This record's values include no such further random structures.", "To scale any error here, 0.1 eV is 6.3% of this crystal's gap in HSE06. The tests and other runs of ours that the methods' notes cite mostly used earlier builds of the programs."], "on r²SCAN+rVV10": ["Aligned by the mean electrostatic potential, HSE06's valence-band top lies 0.25 eV below r²SCAN+rVV10's, and its conduction-band bottom 0.19 eV above r²SCAN+rVV10's, whose gap is 1.15 eV with the supercell's settings. Unless it is said below, a deep level stays put while those edges move, so its depth changes by that edge's shift.", "With r²SCAN+rVV10, VASP also relaxed the states that are stable or nearly so in a larger supercell, of 114 atoms whose images lie 13.8 Å apart, and corrected them likewise. That changed their energies by +0.05 eV at +1 and +0.05 eV at 0. In that cell they and the perfect crystal were last relaxed with four k-points in place of one, which by itself changed their energies by up to 0.01 eV, except that a state with a trapped or a widely spread carrier kept one, and takes that change from a state without it. The results include those changes, while the structures are the first cell's. Any other charge takes the change of the nearest one that was repeated. Counting from the valence-band top, the first cell alone gave no level in the gap.", "The defect is neutral at every Fermi level, with no level in the gap. No positive state was found to be stable in the gap (though the crossing (+1/0) lies only 0.21 eV inside the valence band).", "At a charge of 0, it has 4 S at 2.20 to 2.32 Å.", "From its element at 0 K, whatever else that would form, it costs 0.04 eV less.", "Each layer's mean position in its plane was held, since in a supercell one defect can make whole layers slide, as it couldn't in a large crystal. Where Pd has a partly filled d or f shell, its levels are less sure, since r²SCAN misplaces such a shell. At a charge of +1 the defect misses being stable only because an empty level with a wide orbital is taken to move with the valence-band top. If that level is really the defect's own, the defect may turn positive in the gap after all.", "With the Fermi level at the valence-band top, the formation energy is 5.85 eV at a charge of −2. By these runs that charge is never stable, and in a larger cell the defect may not keep it.", "At a charge of +2, +1 and −1, where it isn't stable, the last carriers may be the band's own, which only so small a cell holds near the defect.", "The chemical potentials rest on energies at 0 K in r²SCAN+rVV10, by our DFT code, of the elements, the host and any competing phases, each relaxed within its symmetry and searched for lower magnetic states in small cells. Those phases were picked from lists of known and predicted crystals by earlier calculations and learned potentials' estimates, so one may have been missed. Unmeasured cells that seem to be only the host with a little of the guest weren't counted.", "The potentials depend on a compound of which our lists have no measured structure. If it isn't really so stable, the defect would usually cost less."], "on HSE06": ["Our DFT code then relaxed the perfect cell and five of the defect's structures in HSE06, on the same lattice but without dispersion forces. The perfect cell's atoms moved by up to 0.01 Å, which gained 0.04 eV, and the defect's structures were given the same moves beforehand. The valence-band top and the gap of 1.59 eV are HSE06's by our DFT code for the crystal's own cell, whose atoms were relaxed likewise, but on a k-mesh and with its symmetry kept. That widened the gap by 0.01 eV.", "At each structure's end our DFT code searched for a lower electronic state, with the net spin free. The atoms were held in that search, so it can miss a state that is lower only once they have moved. For the states that count it found none more than 0.03 eV lower.", "With r²SCAN+rVV10, VASP also relaxed the states that are stable or nearly so in a larger supercell, of 114 atoms whose images lie 13.8 Å apart, and corrected them likewise. That changed their energies by +0.05 eV at +1 and +0.05 eV at 0. In that cell they and the perfect crystal were last relaxed with four k-points in place of one, which by itself changed their energies by up to 0.01 eV, except that a state with a trapped or a widely spread carrier kept one, and takes that change from a state without it. HSE06 wasn't run in that cell, and its energies at those charges are given the same changes. Any other charge takes the change of the nearest one that was repeated.", "The defect is neutral at every Fermi level, with no level found in the gap. No positive state was found to be stable in the gap (though the crossing (+1/0) lies only 0.09 eV inside the valence band). No negative state was found to be stable in the gap.", "Counting from the valence-band top, the study from r²SCAN+rVV10's energies, in HSE06's gap of 1.58 eV on r²SCAN's structure, has no level in the gap.", "At a charge of 0, it has 4 S at 2.20 to 2.33 Å.", "The defect's own relaxation in HSE06 gained 0.01 eV at +2, 0.01 eV at +1, 0.01 eV at 0, 0.00 eV at −1 and 0.01 eV at −2.", "Each layer's mean position in its plane was held, since in a supercell one defect can make whole layers slide, as it couldn't in a large crystal. Where Pd has a partly filled d or f shell, its levels are less sure, since its starting structures and spins come from semilocal functionals, and a hybrid too can misplace such a shell."], "on DD-RSH-CAM": ["Our DFT code then relaxed the perfect cell and five of the defect's structures in DD-RSH-CAM, on the same lattice but without dispersion forces. The perfect cell's atoms moved by up to 0.01 Å, which gained 0.03 eV, and the defect's structures were given the same moves beforehand. The valence-band top and the gap of 1.62 eV are DD-RSH-CAM's by our DFT code for the crystal's own cell, whose atoms were relaxed likewise, but on a k-mesh and with its symmetry kept. That widened the gap by 0.01 eV. DD-RSH-CAM's share of exact exchange falls from 100% at short range to 9% at long range, which is the inverse of the crystal's electronic permittivity, and is half way between at 0.3 Å. Where a band edge is made of d levels whose shell isn't full, DD-RSH-CAM's gap can be far too wide: by 1 to 3 eV in the monoxides from MnO to NiO (Liu et al., 2020, J. Phys.: Condens. Matter 32, 015502). In our tests it is 0.7 eV too wide in TiO₂, whose shell is empty, and in LiCoO₂, whose cobalt has no moment, it is 6.5 eV where HSE06 gives 4.2.", "At each structure's end our DFT code searched for a lower electronic state, with the net spin free. The atoms were held in that search, so it can miss a state that is lower only once they have moved. At a charge of −2 that search didn't finish.", "With r²SCAN+rVV10, VASP also relaxed the states that are stable or nearly so in a larger supercell, of 114 atoms whose images lie 13.8 Å apart, and corrected them likewise. That changed their energies by +0.05 eV at +1 and +0.05 eV at 0. In that cell they and the perfect crystal were last relaxed with four k-points in place of one, which by itself changed their energies by up to 0.01 eV, except that a state with a trapped or a widely spread carrier kept one, and takes that change from a state without it. DD-RSH-CAM wasn't run in that cell, and its energies at those charges are given the same changes. Any other charge takes the change of the nearest one that was repeated.", "The defect is neutral at every Fermi level, with no level found in the gap. No positive state was found to be stable in the gap (though the crossing (+1/0) lies only 0.04 eV inside the valence band). No negative state was found to be stable in the gap (though the crossing (0/−1) lies only 0.48 eV inside the conduction band).", "Counting from the valence-band top, the study from r²SCAN+rVV10's energies, in HSE06's gap of 1.6 eV, has no level in the gap.", "At a charge of 0, it has 4 S at 2.20 to 2.33 Å.", "The defect's own relaxation in DD-RSH-CAM gained 0.01 eV at +2, 0.01 eV at +1, 0.00 eV at 0, 0.00 eV at −1 and 0.00 eV at −2.", "Each layer's mean position in its plane was held, since in a supercell one defect can make whole layers slide, as it couldn't in a large crystal. Where Pd has a partly filled d or f shell, its levels are less sure, since its starting structures and spins come from semilocal functionals, and a hybrid too can misplace such a shell."]}, "run_times": ["HSE06 single point, with a search for lower states, in our DFT code (54 atoms): 12 s on one H200.", "HSE06 relaxation, with a search for lower states, in our DFT code, 4 runs (54 to 55 atoms): 12 to 25 s each on one H200.", "HSE06 band edges of the host in our DFT code, 2 runs (6 atoms): 8 to 13 s each on 16 vCPUs (Intel Xeon).", "HSE06 relaxation of the host's own cell in our DFT code (6 atoms): 15 s on 8 vCPUs (AMD EPYC).", "HSE06 relaxation, with a search for lower states, in our DFT code, 2 runs (55 atoms): 1,399 to 4,175 s each on 8 vCPUs (Intel Xeon).", "DD-RSH-CAM single point, with a search for lower states, in our DFT code (54 atoms): 34 s on one H200.", "DD-RSH-CAM relaxation, with a search for lower states, in our DFT code, 4 runs (54 to 55 atoms): 12 to 30 s each on one H200.", "DD-RSH-CAM band edges of the host in our DFT code, 2 runs (6 atoms): 8 to 11 s each on 16 vCPUs (Intel Xeon).", "DD-RSH-CAM relaxation of the host's own cell in our DFT code (6 atoms): 13 s on 8 vCPUs (AMD EPYC).", "DD-RSH-CAM relaxation, with a search for lower states, in our DFT code, 2 runs (55 atoms): 1,595 to 3,530 s each on 8 vCPUs (Intel Xeon).", "HSE06 single point of a reference in our DFT code (1 atoms): 12 s on 8 vCPUs (AMD EPYC).", "r²SCAN+rVV10 single point, with a search for lower states, in our DFT code, 2 runs (54 to 55 atoms): 34 to 77 s each on 8 vCPUs (Intel Xeon).", "r²SCAN+rVV10 single point of a reference in our DFT code (1 atoms): 4 s on 8 vCPUs (Intel Xeon)."]}